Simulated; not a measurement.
{"formula": "V5Mo2Rh", "space_group": "I4/mmm", "property": "orbital make-up of the electronic states", "method": {"name": "r²SCAN, with Löwdin's projections of the states", "program": "our DFT code", "known_error": "In our tests on 61 crystals, our DFT code and VASP agreed within 0.05 eV on a centre and 1 point on a share nine times in ten, but another choice of orbitals often changes a share by 10 to 60% of itself, and typically moves a centre by 0.1 eV, or by 0.3 for an early metal's d and 0.7 for a metal's p."}, "notes": ["Our DFT code projects the states on free atoms' orbitals, made orthogonal by Löwdin's method, and our own script averages over energy, so counts and shares are approximate.", "A shell's centre is the mean energy of the middle 80% of its filled states, over all its element's atoms, and its marks are the means around their 10% and 90% points. Its count includes its share of the bonds, so a formally empty shell has one too.", "Energies are from the Fermi level, and states are counted down to −12 eV, or −17 for V 3d and Mo 4d. A shell may have gaps between its marks, so its centre is a mean and needn't be a level. Weight in a distant band can pull a mark far out, and the centre too.", "Densities of states are of both spins, and are converged to about 5%, except beside narrow peaks and in dips. Those at the Fermi level are averaged over about 0.1 eV, so beside a steep edge they take in its tail.", "The rest of the states lies in shells that aren't named, such as most elements' outer s, or in no orbital, as between the atoms. Most metals' empty p shells aren't projected on, so their neighbours' counts and shares take in part of that weight."], "values": {"filled_shells": {"V 3d": {"electrons_per_atom": 3.9, "centre_eV": -1.8, "lower_mark_eV": -3.9, "upper_mark_eV": -0.5}, "Mo 4d": {"electrons_per_atom": 5.4, "centre_eV": -2.41, "lower_mark_eV": -4.3, "upper_mark_eV": -0.9}, "Rh 4d": {"electrons_per_atom": 8.2, "centre_eV": -3.83, "lower_mark_eV": -4.7, "upper_mark_eV": -2.0}}, "states_at_the_fermi_level_per_eV_per_atom": 0.54, "mean_states_per_eV_per_atom_in_ranges_from_the_fermi_level": {"−1.5 to 0 eV": 1.16, "−0.3 to 0 eV": 0.52, "0 to 0.3 eV": 0.78, "0 to 1.5 eV": 0.95}, "shares_at_the_fermi_level_percent": {"V 3d": 62, "Mo 4d": 16, "Rh 4d": 8, "the rest": 15}, "states_at_the_fermi_level_per_eV_per_atom_of_its_element": {"V 3d": 0.54, "Mo 4d": 0.34, "Rh 4d": 0.34}}, "structure": {"cell": {"a": 6.035, "c": 6.048}, "sites": [["V", "2a", 0, 0, 0], ["V", "8f", 0.25, 0.25, 0.25], ["Mo", "4c", 0, 0.5, 0], ["Rh", "2b", 0, 0, 0.5]], "relaxed_in": "r²SCAN", "starting_structure": "a calculated one from the Alexandria database"}, "ground_state": {"method": "r²SCAN", "program": "our DFT code", "energy_above_hull_meV_per_atom": 10, "magnetic_order": "none"}, "notes_on_the_results": {"notes": ["Within 1.5 eV of the Fermi level the density of states, per eV and atom and averaged over about 0.1 eV, is highest (1.57) at −1.00 eV. It stays above half of that from −2.28 to −0.33 eV, which reaches beyond those 1.5 eV. Within 1.5 eV of the Fermi level it is lowest (0.50) at −0.15 eV."]}, "run_times": {"this_property": ["Our DFT code, r²SCAN single point with density of states (8 atoms, 8×8×8 k-mesh, 15×15×15 k-mesh for the density of states): 12 s on 16 vCPUs (AMD EPYC)."]}}